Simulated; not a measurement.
{"formula": "Ag5Ga2Sn", "space_group": "Immm", "property": "orbital make-up of the electronic states", "method": {"name": "r²SCAN, with Löwdin's projections of the states", "program": "our DFT code", "known_error": "In our tests on 61 crystals, our DFT code and VASP agreed within 0.05 eV on a centre and 1 point on a share nine times in ten, but another choice of orbitals often changes a share by 10 to 60% of itself, and typically moves a centre by 0.1 eV, or by 0.3 for an early metal's d and 0.7 for a metal's p."}, "notes": ["Our DFT code projects the states on free atoms' orbitals, made orthogonal by Löwdin's method, and our own script averages over energy, so counts and shares are approximate.", "A shell's centre is the mean energy of the middle 80% of its filled states, over all its element's atoms, and its marks are the means around their 10% and 90% points. Its count includes its share of the bonds, so a formally empty shell has one too.", "Energies are from the Fermi level, and states are counted down to −12 eV, or −17 for Ga 4s, Ga 4p, Sn 5s and Sn 5p. A shell may have gaps between its marks, so its centre is a mean and needn't be a level. Weight in a distant band can pull a mark far out, and the centre too.", "Densities of states are of both spins, and are converged to about 5%, except beside narrow peaks and in dips. Those at the Fermi level are averaged over about 0.1 eV, so beside a steep edge they take in its tail.", "The rest of the states lies in shells that aren't named, such as most elements' outer s, or in no orbital, as between the atoms. Most metals' empty p shells aren't projected on, so their neighbours' counts and shares take in part of that weight.", "These states are calculated without spin–orbit coupling, which would split Sn 5p.", "The remaining notes are on the crystal's structure and ground state.", "r²SCAN puts grey tin, the reference for Sn, about 0.1 eV per atom too far below white tin, the metal (against the real difference in Mehl et al., arXiv:2010.07168). So a metal's formation energy can be about 0.1 eV too high for each Sn atom, as our fit to measured intermetallics also finds, with a wide scatter. That changes its energy above the hull only where elemental Sn is a competing phase."], "structure": {"cell": {"a": 3.049, "b": 8.872, "c": 10.833}, "sites": [["Ag", "2a", 0, 0, 0], ["Ag", "8l", 0, 0.271, 0.3651], ["Ga", "4i", 0, 0, 0.2469], ["Sn", "2d", 0.5, 0, 0.5]], "relaxed_in": "r²SCAN", "starting_structure": "a calculated one from the Alexandria database"}, "values": {"filled_shells": {"Ag 4d": {"electrons_per_atom": 9.8, "centre_eV": -5.15, "lower_mark_eV": -6.3, "upper_mark_eV": -3.9}, "Ga 4s": {"electrons_per_atom": 1.4, "centre_eV": -6.23, "lower_mark_eV": -9.5, "upper_mark_eV": -1.3}, "Ga 4p": {"electrons_per_atom": 2.3, "centre_eV": -3.76, "lower_mark_eV": -7.8, "upper_mark_eV": -0.6}, "Sn 5s": {"electrons_per_atom": 1.6, "centre_eV": -6.67, "lower_mark_eV": -10.4, "upper_mark_eV": -1.3}, "Sn 5p": {"electrons_per_atom": 2.6, "centre_eV": -3.75, "lower_mark_eV": -8.2, "upper_mark_eV": -0.8}}, "states_at_the_fermi_level_per_eV_per_atom": 0.31, "mean_states_per_eV_per_atom_in_ranges_from_the_fermi_level": {"−1.5 to 0 eV": 0.3, "−0.3 to 0 eV": 0.28, "0 to 0.3 eV": 0.3, "0 to 1.5 eV": 0.3}, "shares_at_the_fermi_level_percent": {"Ga 4p": 36, "Sn 5p": 13, "Ag 4d": 10, "Ga 4s": 8, "Sn 5s": 6, "the rest": 26}, "states_at_the_fermi_level_per_eV_per_atom_of_its_element": {"Ag 4d": 0.053, "Ga 4s": 0.1, "Ga 4p": 0.46, "Sn 5s": 0.14, "Sn 5p": 0.34}}, "ground_state": {"method": "r²SCAN", "program": "our DFT code", "energy_above_hull_meV_per_atom": 82, "magnetic_order": "none"}, "notes_on_the_results": {"notes": ["Within 1.5 eV of the Fermi level the density of states, per eV and atom and averaged over about 0.1 eV, is highest (0.34) at −1.15 eV. Within 1.5 eV of the Fermi level it is lowest (0.26) at −0.35 eV."]}, "run_times": {"this_property": ["Our DFT code, r²SCAN single point with density of states (8 atoms, 12×12×12 k-mesh, 23×23×23 k-mesh for the density of states): 74 s on 16 vCPUs (AMD EPYC)."]}}